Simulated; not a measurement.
{"formula": "Ba4YPt3O12", "space_group": "C2/m", "property": "surface energy and work function", "of": {"face": "(2 0 -1)", "terminations": ["Y, with Ba at 0.56 Å beneath it as cut", "Ba, with 3 O at 0.23 Å beneath it as cut"]}, "method": {"name": "r²SCAN on a slab", "program": "dft", "known_error": "In our r²SCAN tests on four faces of Fe and Ni, work functions were 0.25 to 1.0 eV too low, and Fe's mean surface energy matched measurement; other magnets' are untested."}, "notes": ["The slab was started in the crystal's magnetic order, and no other was tried at the face.", "The surface stress is rough: in our test on one face of a metal, it went from 0.8 to 1.9 N/m with the mesh and the thickness.", "The slab's two sides differ, so its energy and stress are their means, and any pair of numbers is in the order of the terminations.", "The slab is bare and stoichiometric. A learned potential (PET-OMat) chose its cut and starting positions, from which r²SCAN relaxed it, with its middle held. A reconstruction may have been missed, and no other thickness was tried.", "The values leave out spin–orbit coupling.", "The remaining notes are on the crystal's structure and ground state.", "Without a U, r²SCAN can turn an insulating oxide or halide with moments into a metal.", "r²SCAN can give a metal moments that are too large, or that the real one lacks, and can choose the wrong order."], "caution": "The crystal's structure or ground state is in some doubt; see the notes after the results.", "values": {"mean_surface_energy_J_per_m2": 1.11, "work_function_eV": [1.74, 3.92], "mean_tensile_surface_stress_averaged_over_directions_N_per_m": 0.7, "outer_atoms_move_out_from_slab_middle_A": [{"Y": -0.19}, {"Ba": -0.25}]}, "structure": {"cell": {"a": 10.168, "b": 5.848, "c": 11.058, "beta": 113.29}, "sites": [["Ba", "4i", 0.1308, 0, 0.3726], ["Ba", "4i", 0.2759, 0, 0.8643], ["Y", "2a", 0, 0, 0], ["Pt", "2d", 0, 0.5, 0.5], ["Pt", "4i", 0.4314, 0, 0.2336], ["O", "4i", 0.2361, 0, 0.0958], ["O", "4i", 0.3768, 0, 0.6061], ["O", "8j", 0.0101, 0.2581, 0.8594], ["O", "8j", 0.1128, 0.2773, 0.6452]], "relaxed_in": "r²SCAN", "starting_structure": "a guess, made by putting other elements into another crystal's structure, and relaxing or resizing it with learned potentials", "slab": {"atoms": 60, "thickness_A": 15.2, "surface_cell": {"a": 5.85, "b": 10.59, "gamma": 74.0}}}, "ground_state": {"method": "r²SCAN", "program": "dft", "energy_above_hull_meV_per_atom": 7, "magnetic_order": "ferromagnetic", "kind_of_order_is_decided_in_this_method": false}, "notes_on_the_results": {"notes": ["The cut breaks 16.8 Ba–O (2.79 to 2.99 Å) and 5.0 Y–O (2.20 to 2.21 Å) bonds per nm², besides 3.4 Ba–O (3.39 Å) contacts, for the two new faces together.", "The remaining notes are on the crystal's structure and ground state.", "The magnetic order is undecided, since a rougher run with opposed spins, which are slight within the atomic spheres, ended near or below parallel spins and wasn't followed up.", "The ground state's Fermi level lies about 0.2 eV below a gap of about 2.3 eV, with 1 hole between them for every 20 atoms. A functional without exact exchange, or a high symmetry, can spread out a carrier that the real crystal traps."]}, "run_times": {"this_property": ["The learned potential PET-OMat, first guess at the structure, which DFT may not use (20 atoms): 10 s on 4 vCPUs (AMD EPYC).", "The learned potential PET-OMat, screening and relaxations of candidate slabs, 4 runs: from 85 s (at most 96 atoms, 1 face) to 7.9 min (at most 96 atoms, 15 faces) on 16 vCPUs (AMD EPYC), summing to 16 min.", "r²SCAN relaxation in a fixed cell, 4 runs (spin-polarised, cell with vacuum): from 4.3 min (80 atoms, 16 k-points, 6 steps) to 18 min (60 atoms, 28 k-points, 7 steps) on 16 vCPUs, summing to 33 min.", "r²SCAN single point, 10 runs (spin-polarised): from 2.6 min (20 atoms, 700 k-points) to 17 min (60 atoms, 60 k-points, cell with vacuum) on 16 vCPUs, summing to 67 min.", "r²SCAN single point with band energies (80 atoms, 30 k-points, bands at 14 k-points, spin-polarised, cell with vacuum): 6.3 min on 16 vCPUs (AMD EPYC).", "Together these used 33 vCPU-hours.", "These runs were for 4 cuts of its faces together."]}}